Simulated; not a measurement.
{"formula": "CdIn2I2Cl2", "space_group": "C2/m", "property": "orbital make-up of the electronic states", "method": {"name": "r²SCAN+rVV10, with Löwdin's projections of the states", "program": "our DFT code", "known_error": "In our tests on 61 crystals, our DFT code and VASP agreed within 0.05 eV on a centre and 1 point on a share nine times in ten, but another choice of orbitals often changes a share by 10 to 60% of itself, and typically moves a centre by 0.1 eV, or by 0.3 for an early metal's d and 0.7 for a metal's p."}, "notes": ["Our DFT code projects the states on free atoms' orbitals, made orthogonal by Löwdin's method, and our own script averages over energy, so counts and shares are approximate.", "A shell's centre is the mean energy of the middle 80% of its filled states, over all its element's atoms, and its marks are the means around their 10% and 90% points. Its count includes its share of the bonds, so a formally empty shell has one too.", "In our tests against measurement (in arXiv:1505.05245 and arXiv:2007.11150), r²SCAN put the d states of Zn and Cd 1.6 to 3.2 eV too high.", "Energies are from the valence-band top, and states are counted down to −17 eV. A shell may have gaps between its marks, so its centre is a mean and needn't be a level. Weight in a distant band can pull a mark far out, and the centre too.", "The shares of the highest filled and the lowest empty state are means over any states that are degenerate with them. Those within 0.3 eV can differ, since a flatter band nearby can outweigh that state.", "These states are calculated without spin–orbit coupling, which would split I 5p and In 5p.", "The remaining notes are on the crystal's structure and ground state.", "The gap of a halide in r²SCAN+rVV10 is typically 25 to 35% too narrow, by our tests."], "caution": "Some of these results are doubtful; see the notes after them.", "values": {"filled_shells": {"Cd 4d": {"electrons_per_atom": 10.0, "centre_eV": -8.14, "lower_mark_eV": -8.3, "upper_mark_eV": -8.1}, "In 5s": {"electrons_per_atom": 1.9, "centre_eV": -2.35, "lower_mark_eV": -5.0, "upper_mark_eV": -0.2}, "In 5p": {"electrons_per_atom": 0.9, "centre_eV": null, "lower_mark_eV": null, "upper_mark_eV": -1.3}, "I 5p": {"electrons_per_atom": 5.4, "centre_eV": -1.77, "lower_mark_eV": -3.7, "upper_mark_eV": -0.7}, "Cl 3p": {"electrons_per_atom": 5.5, "centre_eV": -3.2, "lower_mark_eV": -4.8, "upper_mark_eV": -1.3}}, "shares_within_0.3_eV_of_the_valence_band_top_percent": {"In 5s": 47, "I 5p": 29, "Cl 3p": 20, "In 5p": 2, "the rest": 2}, "shares_within_0.3_eV_of_the_conduction_band_bottom_percent": {"In 5p": 29, "I 5p": 13, "Cl 3p": 5, "In 5s": 1, "the rest": 51}, "shares_of_the_highest_filled_state_percent": {"In 5s": 54, "Cl 3p": 27, "I 5p": 17, "In 5p": 1, "the rest": 1}, "shares_of_the_lowest_empty_state_percent": {"In 5p": 29, "I 5p": 9, "Cl 3p": 7, "the rest": 55}}, "structure": {"cell": {"a": 14.882, "b": 4.296, "c": 8.741, "beta": 124.93}, "sites": [["Cd", "2a", 0, 0, 0], ["In", "4i", 0.1373, 0, 0.5708], ["I", "4i", 0.4363, 0, 0.1603], ["Cl", "4i", 0.2001, 0, 0.3043]], "relaxed_in": "r²SCAN+rVV10", "starting_structure": "a calculated one from the Alexandria database"}, "ground_state": {"method": "r²SCAN+rVV10", "program": "our DFT code", "energy_above_hull_meV_per_atom": 38, "magnetic_order": "none"}, "notes_on_the_results": {"notes": ["Part of In 5p lies far down, among the s bands, which pull its lower mark down to −14.5 eV, and can pull its centre too, which comes out at −4.51 eV, so neither is given as a value.", "The rest of the states lies in shells that aren't named, such as most elements' outer s, or in no orbital, as between the atoms. At the conduction-band bottom it is so large that the named shells are a poor description. Most metals' empty p shells aren't projected on, so their neighbours' counts and shares take in part of that weight."]}, "run_times": {"this_property": ["Our DFT code, r²SCAN+rVV10 single point with density of states (7 atoms, 7×7×7 k-mesh, 15×15×15 k-mesh for the density of states): 2.0 min on 16 vCPUs (Intel Xeon)."]}}